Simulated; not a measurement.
{"formula": "AlCr2Se4", "space_group": "Fd-3m", "property": "relaxed structure and formation energy", "method": {"name": "r²SCAN", "program": "dft", "known_error": "On magnetic metals in our tests, it missed measured formation enthalpies by 0.08 eV per atom and volumes by 2% on average. Its competing phases and elements may have used one too. Put on one zero, their energies agreed within 0.13 meV per atom in nine of ten, but about one magnetic run in fifty ended in another state."}, "notes": ["A learned potential took the relaxation's first steps, and DFT finished it. No distortion of lower symmetry was looked for, except any that an order of spins or orbitals brings, so the crystal may be unstable against one.", "The hull is built from a list of measured and predicted phases of these elements, in the same method. Most of those were relaxed by a learned potential and then loosely by DFT, which in a few left the potential's cell as it was.", "In our tests the cohesive energies of 22 transition metals missed by 0.4 eV per atom on average, and a compound carries its elements' errors in proportion.", "The states at the Fermi level are averaged over about 0.1 eV.", "The formation energy is relative to fcc Al, antiferromagnetic bcc Cr and trigonal Se.", "Our list of phases has no other structure of this formula, so none was compared.", "Without a U, r²SCAN can turn an insulating sulfide or selenide with moments into a metal, as r²SCAN did GaV₄S₈ in our tests, though most such metals had no gap in HSE06 either.", "r²SCAN can give a metal moments that are too large, or that the real one lacks, and can choose the wrong order."], "values": {"formation_energy_eV_per_atom": -0.856, "energy_above_hull_meV_per_atom": 32, "cohesive_energy_eV_per_atom": 3.81, "band_gap_eV": 0.0, "states_at_fermi_level_per_eV_per_atom": 0.35, "unenhanced_sommerfeld_coefficient_mJ_per_K2_per_mol_of_atoms": 0.82, "density_g_per_cm3": 4.96, "volume_Å3_per_atom": 21.36, "magnetic_order": "ferromagnetic", "kind_of_order_is_decided_in_this_method": true, "net_moment_μB_per_formula_unit": 6.96, "dimensions_of_bonding": 3, "is_polar": false, "nearest_neighbours_Å": {"Al–Se": 2.43, "Cr–Se": 2.58}, "neighbours": {"Al": "4 Se at 2.43 Å [AlSe₄ tetrahedron]", "Cr": "6 Se at 2.58 Å [CrSe₆ octahedron, angles 87 to 93°]", "Se": "1 Al at 2.43 Å and 3 Cr at 2.58 Å"}, "shortest_distances_of_other_pairs_Å": {"Cr–Cr": 3.75}, "lowest_mixture_of_other_formulas": [{"formula": "AlCrSe3", "space_group": "Pnma", "share_of_atoms": 0.529, "formation_energy_eV_per_atom": -0.952, "structure_is_by_analogy": true}, {"formula": "AlCr5Se8", "space_group": "F-43m", "share_of_atoms": 0.444, "formation_energy_eV_per_atom": -0.858, "structure_is_from": "Alexandria"}, {"formula": "Cr4Al", "space_group": "I4/m", "share_of_atoms": 0.026, "formation_energy_eV_per_atom": -0.113, "structure_is_from": "Alexandria"}], "energy_above_that_mixture_meV_per_atom": 32}, "structure": {"origin_choice": 2, "cell": {"a": 10.616}, "sites": [["Al", "8a", 0.125, 0.125, 0.125], ["Cr", "16d", 0.5, 0.5, 0.5], ["Se", "32e", 0.257, 0.257, 0.257]], "relaxed_in": "r²SCAN", "before_relaxation": {"source": "a calculated one from the Alexandria database", "space_group": "Fd-3m", "origin_choice": 2, "cell": {"a": 10.654}, "sites": [["Al", "8a", 0.125, 0.125, 0.125], ["Cr", "16d", 0.5, 0.5, 0.5], ["Se", "32e", 0.2582, 0.2582, 0.2582]]}}, "notes_on_the_results": {"notes": ["Through its 4 Se, Al shares corners with 12 Cr. Through its 6 Se, Cr shares edges with 6 Cr, and corners with 6 Al."]}, "run_times": {"relaxation_and_ground_state": ["The learned potential PET-OMat, first guess at the structure, which DFT may not use (14 atoms): 9 s on 4 vCPUs (Intel Xeon).", "r²SCAN single point, 2 runs (14 atoms, spin-polarised): 10 s (3×3×3 k-mesh) and 20 s (6×6×6 k-mesh, light settings) on 4 vCPUs (AMD EPYC).", "r²SCAN single point, 6 runs (spin-polarised): from 12 s (14 atoms, 7×7×7 k-mesh) to 29 s (28 atoms, 108 k-points, light settings) on 16 vCPUs (AMD EPYC), summing to 2.1 min.", "r²SCAN relaxation, 3 runs (spin-polarised): from 14 s (14 atoms, 5×5×5 k-mesh, 5 steps) to 59 s (28 atoms, 64 k-points, 6 steps) on 16 vCPUs (AMD EPYC), summing to 93 s.", "r²SCAN single point with band energies (14 atoms, 7×7×7 k-mesh, bands at 47 k-points, spin-polarised): 20 s on 16 vCPUs (AMD EPYC).", "Together these used 67 vCPU-minutes."]}}